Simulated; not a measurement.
{"subject": "Diffusion of one W adatom on W(110) with Ti in a quarter of its top layer", "series": ["Adatoms on W(110) with Ti in a quarter of its top layer, in which the adatom changes", "W adatoms on W(110), with a solute in a quarter of its top layer, in which the solute changes"], "substrate": "The cell has Ti₄W₆₀ and one adatom, in 10.95 × 10.95 Å at 109°, and is 22.2 Å high. It was cut from the bcc crystal (a = 3.162 Å in r²SCAN+rVV10), with close-packed rows along x, and its lowest 32 atoms are held. The added element's arrangement is a chosen model, p(2×2), and wasn't compared with others, such as mixed, clustered or misfitted ones. The clean slab was relaxed in each semilocal method, also from one random shake, which found nothing lower by over 0.02 eV. No other reconstruction was tried, whatever the real face does.", "method": {"r²SCAN+rVV10": "Plane-wave PAW in the DFT code, with a cutoff of 450 eV (the middle of a smooth one), 3 × 3 k-points centred on Γ, Gaussian smearing of 0.15 eV extrapolated to zero, and a dipole correction. Spin is collinear, with a free moment. Each site and saddle is converged to 0.03 eV/Å on DFT's own forces, and each saddle's DFT curvature along its path is negative or nearly zero, unless a doubt says otherwise. Forces had an SCF tolerance of 1e-6 eV an atom, which is looser than the default. Each energy had the default, and the program's search for lower electronic states.", "PBEsol": "Converged in the same way at its own lattice constant (-0.2%), with a cutoff of 420 eV. Its points began at r²SCAN+rVV10's, and it had no search of its own for other sites or paths.", "RPBE": "Converged in the same way at its own lattice constant (+1.1%), with a cutoff of 420 eV. Its points began at r²SCAN+rVV10's, and it had no search of its own for other sites or paths.", "search": "The learned potential PET-MAD-S v1.6.0 and then PET-OMAD-S v1.0.0, corrected to this case's 21 r²SCAN+rVV10 points, proposed the structures. From 14 unlike places it found 2 sites and traced 4 paths between sites, and 2 exchanges with one surface atom, of which DFT followed the lowest if it came within about 0.6 eV of the hops. Every energy here is DFT's, but which sites a saddle joins, and the stability of each point in other directions, rest on that corrected potential. An exchange that DFT didn't follow can still end far below the adatom's lowest site.", "left_out": "The energies have no zero-point or thermal part, and no spin–orbit coupling. The cell is neutral, and the surface has no defects but those named."}, "known_errors": ["No measurement on a strained, capped, alloyed or partly covered metal was compared. Against 87 measured barriers on flat faces, mostly of metals, r²SCAN+rVV10's median error is 26% (0.08 eV), more often too high than too low, which misses our mark of 20%. Between cases that share an adatom or a substrate and differ by over 0.1 eV, it has the right order in 169 of 186 pairs, with a mean error of 47% of the mean difference. The measurements have errors too, and those of different laboratories sometimes differ severalfold. On the 67 that all three have, the median errors are 25% in r²SCAN+rVV10, 26% in PBEsol and 19% in RPBE.", "Against 26 measured adsorption energies of metal atoms, nearly all on metals, r²SCAN+rVV10's median error is 26% (0.53 eV; always guessing the measured median gives 15%), and it binds too strongly in 21. That misses our mark of 10%.", "A harder search from other starts, begun on another potential, was made for 24 random cases of this sort. It changed none of 31 barriers by over 0.03 eV, and 2 more had a value in only one of the searches. Rearranged structures are only met by chance, and it met one over 0.1 eV below the usual search's lowest in 1 of those cases. In one its lowest site was 1.6 eV (20%) higher.", "In 15 random cases on flat metals, two more layers with a finer k-mesh and more vacuum changed barriers by a mean of 0.01 eV (2% of their mean size) and at most 0.03 eV, and adsorption energies by a mean of 0.04 eV (1% or less of their mean size) and at most 0.14 eV. In 1 case the larger cell gave no barrier. In one more the two cells' lowest sites were unlike structures, 2.8 eV apart.", "In 11 random cases on flat metals, a wider cell changed barriers by a mean of 0.01 eV (3% of their mean size) and at most 0.07 eV, and adsorption energies by a mean of 0.04 eV (1% of their mean size) and at most 0.11 eV. In one more the two cells' lowest sites were unlike structures, 1.1 eV apart."], "meanings": "An adsorption energy is from the clean slab and the free atom, and is negative where the atom binds. A barrier for hopping is the highest saddle on the lowest route that was found from the adatom's lowest site to a copy of it, less that site's energy. A structure counts as rearranged, and not as a site, if an atom of the slab has left its place, or if the adatom lies over 2 Å below where it would touch the slab from above (by covalent radii).", "energies_eV": {"barrier for hopping, in the easiest direction": {"r²SCAN+rVV10": 1.617, "PBEsol": 1.573, "RPBE": 1.561}, "adsorption energy": {"r²SCAN+rVV10": -6.904, "PBEsol": -7.643, "RPBE": -6.463}}, "agreement_between_methods": ["The barrier for hopping spans 0.056 eV among these 3 methods, or 4% of their mean size.", "The adsorption energy spans 1.180 eV among these 3 methods, or 17% of their mean size.", "They agree on the sign of each energy that more than one of them gives."], "rates_per_second": {"about": "At 25, 100, 250 and 400 °C, for crossing one copy of that saddle from the site that its barrier counts from, by transition-state theory with no tunnelling or recrossing. Every method takes r²SCAN+rVV10's prefactors, which treat the adatom alone, on a held slab, as a quantum harmonic oscillator. The prefactors haven't been checked against measurements, and an error of 0.1 eV in a barrier changes a rate 49-fold at 25 °C and 5.6-fold at 400 °C.", "hopping, in the easiest direction": {"prefactor": "2.5e12, 2.5e12, 2.5e12, 2.4e12 (from vibrations of 2.2, 3.3 and 5.8 THz at the site, and 3.1 and 5.5 THz across the saddle)", "r²SCAN+rVV10": "1.1e-15, 3.6e-10, 6.5e-4, 1.9e0", "PBEsol": "6.4e-15, 1.4e-9, 1.7e-3, 4.1e0", "RPBE": "1.0e-14, 2.0e-9, 2.2e-3, 5.0e0", "fastest_over_slowest": "8.8, 5.7, 3.5, 2.6"}}, "routes_in_r²SCAN+rVV10": {"barrier for hopping, in the easiest direction": "Routes of this height span the whole plane. On the corrected potential one of them has 2 moves, of 3.1 and 2.4 Å, and advances by (-1.8, 5.2) Å."}, "sites_and_saddles_in_r²SCAN+rVV10": {"lowest site": {"place": "0.3 Å from a threefold site", "nearest_neighbours_A": "2 W at 2.46, 1 W at 2.57", "height_over_the_clean_slab's_outermost_atom_A": 1.72, "most_displaced_atom_of_the_slab": "W, by 0.09 Å", "adatom's_Bader_charge_e": -0.32, "adatom's_Hirshfeld_moment_muB": 0.0, "change_in_the_work_function_eV": -0.45, "atoms_around_the_adatom_A": "W 0.00 0.00 0.00; W -0.58 -1.54 -1.83; W 1.26 1.06 -1.83; W -1.53 1.08 -1.76; Ti 2.14 -1.51 -1.63; W 0.35 -0.24 -3.99; Ti -3.33 -1.50 -1.70; Ti 0.30 3.64 -1.70"}, "saddle of the hop": {"energy_over_the_lowest_site_eV": 1.617, "place": "a short bridge", "nearest_neighbours_A": "1 W at 2.36, 1 Ti at 2.39", "height_over_the_clean_slab's_outermost_atom_A": 1.75, "most_displaced_atom_of_the_slab": "Ti, by 0.17 Å", "adatom's_Bader_charge_e": -0.34, "adatom's_Hirshfeld_moment_muB": 0.0, "change_in_the_work_function_eV": -0.33, "adatom's_rough_share_of_the_motion_along_the_path": 0.93, "atoms_around_the_adatom_A": "W 0.00 0.00 0.00; W -1.43 0.03 -1.88; Ti 1.48 0.04 -1.87; W -0.43 -2.47 -1.78; W 0.45 2.49 -1.77; W 2.30 -2.55 -1.83; W -2.32 2.62 -1.84"}, "other site 1": {"energy_over_the_lowest_site_eV": 0.665, "place": "a long bridge (the lattice's own site)", "nearest_neighbours_A": "1 W at 2.43, 1 Ti at 2.47, 2 W at 2.73", "height_over_the_clean_slab's_outermost_atom_A": 1.68, "most_displaced_atom_of_the_slab": "W, by 0.15 Å", "adatom's_Bader_charge_e": -0.39, "adatom's_Hirshfeld_moment_muB": 0.0, "change_in_the_work_function_eV": -0.4, "atoms_around_the_adatom_A": "W 0.00 0.00 0.00; W 0.93 1.32 -1.81; Ti -0.99 -1.40 -1.77; W -1.79 1.18 -1.68; W 1.72 -1.30 -1.68; W -0.02 -0.03 -3.98"}}, "clean_surface": {"work_function_eV": {"r²SCAN+rVV10": 4.87, "PBEsol": 4.78, "RPBE": 4.53}, "top_layer's_d_band_centre_from_the_Fermi_level_eV": {"r²SCAN+rVV10": {"Ti": 1.31, "W": 0.13}}}, "free_atom": {"moment_muB": {"r²SCAN+rVV10": 6.0, "PBEsol": 6.0, "RPBE": 6.0}, "note": "Each is that method's lowest state, while the real atom has 4 unpaired electrons (by ASE's table)."}, "run_times": ["r²SCAN+rVV10 relaxation of a bulk metal in the DFT code (1 atoms): 9 s on 8 vCPUs (AMD EPYC).", "r²SCAN+rVV10 relaxation of a clean slab (64 atoms): 493 s on 16 vCPUs (AMD EPYC).", "search for sites and paths on the learned potential PET-MAD-S v1.6.0 (65 atoms): 306 s on 8 vCPUs (AMD EPYC).", "r²SCAN+rVV10 single points that steer the search in the DFT code, 5 runs (65 atoms): 300 to 560 s each on 16 vCPUs (AMD EPYC, AMD EPYC 9755, Intel Xeon).", "search for sites and paths on the learned potential PET-OMAD-S v1.0.0, corrected to the DFT points so far, 3 runs (65 atoms): 138 to 213 s each on 8 vCPUs (AMD EPYC, Intel Xeon).", "r²SCAN+rVV10 points that settle a minimum, and its search for lower states, in the DFT code, 2 runs (65 atoms): 589 to 1,322 s each on 16 vCPUs (AMD EPYC, Intel Xeon).", "r²SCAN+rVV10 points that settle a saddle, and its search for lower states, in the DFT code (65 atoms): 1,382 s on 16 vCPUs (Intel Xeon 6975P-C).", "r²SCAN+rVV10 single point of a clean slab, with the search for lower states, in the DFT code (64 atoms): 404 s on 16 vCPUs (AMD EPYC 9R45).", "r²SCAN+rVV10 states of a free atom in the DFT code (1 atoms): 31 s on 8 vCPUs (AMD EPYC).", "r²SCAN+rVV10 single points for the adatom's vibrations in the DFT code, 2 runs (65 atoms): 181 to 355 s each on 16 vCPUs (AMD EPYC, Intel Xeon 6975P-C).", "PBEsol relaxation of a bulk metal in the DFT code (1 atoms): 8 s on 8 vCPUs (AMD EPYC).", "PBEsol relaxation of a clean slab, 2 runs (64 atoms): 23 to 619 s each on 16 vCPUs (Intel Xeon).", "PBEsol single point of a clean slab, with the search for lower states, in the DFT code (64 atoms): 310 s on 16 vCPUs (Intel Xeon).", "PBEsol states of a free atom in the DFT code (1 atoms): 13 s on 8 vCPUs (AMD EPYC).", "PBEsol points that settle a minimum, and its search for lower states, in the DFT code (65 atoms): 243 s on 16 vCPUs (AMD EPYC).", "PBEsol points that settle a saddle, and its search for lower states, in the DFT code (65 atoms): 820 s on 16 vCPUs (Intel Xeon).", "RPBE relaxation of a bulk metal in the DFT code (1 atoms): 7 s on 8 vCPUs (AMD EPYC).", "RPBE relaxation of a clean slab, 2 runs (64 atoms): 24 to 299 s each on 16 vCPUs (AMD EPYC).", "RPBE single point of a clean slab, with the search for lower states, in the DFT code (64 atoms): 273 s on 16 vCPUs (AMD EPYC).", "RPBE states of a free atom in the DFT code (1 atoms): 13 s on 8 vCPUs (AMD EPYC).", "RPBE points that settle a minimum, and its search for lower states, in the DFT code (65 atoms): 538 s on 16 vCPUs (AMD EPYC 9755).", "RPBE points that settle a saddle, and its search for lower states, in the DFT code (65 atoms): 418 s on 16 vCPUs (AMD EPYC)."]}